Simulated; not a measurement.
{"formula": "SrCN2", "space_group": "Pnma", "property": "point defect", "of": {"defect": "Y on Sr's site"}, "method": {"name": "DD-RSH-CAM supercell at one k-point, with the atoms held where r²SCAN left them after a search in PBEsol, and corrected for its size", "program": "VASP 6.6.1, with our DFT code for the band gap and the permittivities, and pydefect 0.10.1 for the correction", "known_error": "Seventeen donors' levels were 0.19 eV from measured ones on average, but the six deeper than 0.1 eV were 0.4 off and the worst 1.7."}, "notes": ["Charges from +1 to −1 were calculated, in a supercell of 64 atoms whose images lie 9.6 Å apart. There, at one mean-value k-point, away from Γ, VASP relaxed eleven defect structures with PBEsol, and then, with r²SCAN, the best at each charge that the defect held. A relaxation stops, often at its first step in the second functional, once it is predicted to gain under 4 meV more in the first or 8 meV in the second, and that gain is counted. One that runs out of steps may have up to 50 meV left. The size correction (after Kumagai and Oba) uses a static permittivity of 6.3 to 8.7 by axis.", "VASP then ran DD-RSH-CAM on four of the defect's structures and on the perfect cell, with the atoms held. Those are the states that were stable in r²SCAN or might become so, and the hybrid hasn't tested any other charge. The valence-band top is the perfect cell's highest level, moved by r²SCAN's step from its k-point to the true top, and the gap of 6.4 eV is DD-RSH-CAM's by our DFT code. DD-RSH-CAM's share of exact exchange falls from 100% at short range to 33% at long range, which is the inverse of the crystal's electronic permittivity, and is half way between at 0.4 Å.", "This Y has its usual valence at a charge of +1, so at −1 the last electrons may be trapped on the host's atoms beside it. Only the nearest neighbours are listed, so longer bonds may be left out.", "The remaining notes are on the crystal's structure and ground state.", "The gap in r²SCAN is typically 20 to 30% too narrow, by our tests."], "caution": "Some of these results are doubtful; see the notes after them.", "values": {"host_band_gap_eV": 6.4, "stable_charges": [1, -1], "further_charges_may_be_stable": true, "transition_levels": [{"charges": "+1/-1", "above_valence_band_eV": 5.5, "below_conduction_band_eV": 0.9}]}, "structure": {"cell": {"a": 12.448, "b": 3.966, "c": 5.401}, "sites": [["Sr", "4c", 0.1308, 0.25, 0.1131], ["C", "4c", 0.377, 0.25, 0.1143], ["N", "4c", 0.3274, 0.25, 0.9168], ["N", "4c", 0.4234, 0.25, 0.3151]], "relaxed_in": "r²SCAN", "starting_structure": "a calculated one from the Materials Project"}, "ground_state": {"method": "r²SCAN", "program": "our DFT code", "energy_above_hull_meV_per_atom": 0, "magnetic_order": "none"}, "notes_on_the_results": {"notes": ["As the Fermi level rises through the gap, the defect's charge goes from +1 to −1. (+1/−1) lies 5.50 eV above the valence-band top and 0.90 eV below the conduction-band bottom. It takes more than one electron at once (negative U), and there the charge 0 lies 0.13 eV higher.", "Counting from the valence-band top, the study from r²SCAN's energies, in HSE06's gap of 4.8 eV, has (+1/0) at 3.52 eV. That puts (+1/0) 1.32 eV below HSE06's conduction-band bottom. That study's energy at a charge of 0 isn't plain r²SCAN's, whose self-interaction tends to spread a carrier. The trapped electron's energy is taken from its orbital, as calculated in the same structure without that carrier. Not all of that study's levels are settled.", "At a charge of +1, it has 6 N at 2.36 to 2.42 Å and 1 C at 2.99 Å, where Sr had 6 N at 2.61 to 2.67 Å and 1 C at 3.06 Å. At a charge of −1, it has 6 N at 2.23 to 2.66 Å and 2 C at 2.50 to 3.09 Å, where Sr had 6 N at 2.61 to 2.67 Å and 1 C at 3.06 Å, and lies 0.4 Å off the site.", "At a charge of 0, DD-RSH-CAM leaves a force of 1.0 eV/Å, net of any in the perfect cell, on an atom of a localised state that misses being stable by 0.13 eV, so that state might gain up to some tenths of an eV by relaxing. With self-interaction taken out, the study in r²SCAN traps an electron 1.32 eV from the conduction-band bottom, at a charge of 0. Methods can differ by half an eV or more on such a carrier, even on one structure.", "No starting structure put a second electron into the first one's distortion, so a state with two may lie lower than any here, which would deepen its level or add one."]}, "run_times": {"this_property": ["Our DFT code, r²SCAN DFPT permittivity and Born charges with their ground state (16 atoms, 40 k-points, further k-points of its own for the field's response): 11 s on 16 vCPUs (AMD EPYC).", "Our DFT code, RPA@r²SCAN dielectric matrix at one q-point with its ground state (16 atoms, 4 k-points, 1,112 empty bands, 150 eV screening cutoff): 50 s on 16 vCPUs (Intel Xeon).", "Our DFT code, DD-RSH-CAM single point (16 atoms, 30 k-points): 90 s on 16 vCPUs (Intel Xeon).", "Our DFT code, DD-RSH-CAM's screened stand-in single point with band energies (16 atoms, 30 k-points, bands at 4 k-points): 71 s on 16 vCPUs (Intel Xeon).", "Our DFT code, r²SCAN single point (16 atoms, 40 k-points): 4 s on 4 vCPUs (Intel Xeon 6975P-C).", "Our DFT code, HSE06 single point with band energies (16 atoms, 30 k-points, bands at 4 k-points): 36 s on 16 vCPUs (AMD EPYC).", "Our DFT code, r²SCAN single point with band energies (16 atoms, 72 k-points, bands at 4 k-points): 8 s on 4 vCPUs (AMD EPYC 9R45).", "Our DFT code, r²SCAN DFPT Γ-point phonons, permittivity and Born charges with their ground state (16 atoms, 40 k-points, further k-points of its own for the field's response): 26 s on 16 vCPUs (AMD EPYC).", "pydefect, finite-size charge corrections, 20 runs: 2 to 5 s each on 4 vCPUs, summing to 55 s.", "Its runs, timed or not, include those on the perfect crystal, and the semilocal search for the defect's structures."]}}